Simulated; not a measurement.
{"formula": "B6P", "space_group": "R-3m", "property": "point defect", "of": {"defect": "C on P's site"}, "method": {"name": "r²SCAN supercell at one k-point, searched from several starting structures in PBEsol, corrected for its size, and set against HSE06's band edges", "program": "VASP 6.6.1, with our DFT code for the band edges and the permittivity, and pydefect 0.10.1 for the correction", "known_error": "Twenty-four acceptors' levels were 0.26 eV from measured ones on average, and mostly too deep; formation energies were 0.5 eV off for Schottky and Frenkel pairs, nearly all in halides, and a like calculation of neutral oxygen vacancies was 0.8 eV off."}, "notes": ["Charges from +1 to −1 were calculated, in a supercell of 112 atoms whose images lie 10.5 Å apart. There, at one mean-value k-point, away from Γ, VASP relaxed eight defect structures with PBEsol, and then, with r²SCAN, the best at each charge that the defect held. A relaxation stops, often at its first step in the second functional, once it is predicted to gain under 4 meV more in the first or 8 meV in the second, and that gain is counted. One that runs out of steps may have up to 50 meV left. The size correction (after Kumagai and Oba) uses a static permittivity of 7.5 to 7.7 by axis.", "The remaining notes are on the crystal's structure and ground state.", "The gap in r²SCAN is typically 20 to 30% too narrow, by our tests."], "caution": "Some of these results are doubtful; see the notes after them.", "structure": {"cell": {"a": 5.98, "c": 11.829}, "sites": [["B", "18h", 0.1046, 0.8954, 0.3826], ["B", "18h", 0.1555, 0.8445, 0.5284], ["P", "6c", 0, 0, 0.0949]], "relaxed_in": "r²SCAN", "starting_structure": "a calculated one from the Materials Project"}, "values": {"host_band_gap_eV": 3.22, "stable_charges": [0, -1], "transition_levels": [{"charges": "0/-1", "above_valence_band_eV": 0.14, "below_conduction_band_eV": 3.08, "kind": "shallow acceptor"}], "formation_energy_with_fermi_level_at_valence_band_top_eV": {"0": 2.01, "-1": 2.15}, "formation_energy_with_fermi_level_in_mid_gap_eV": 0.54, "growth_for_these_energies": {"favours_the_defect": "most", "chemical_potentials_from_elements_at_0_K_eV": {"C": -0.55, "P": -2.15}, "in_equilibrium_with": ["solid B₄C from the Materials Project", "solid B₁₃C₂ from the Materials Project"]}}, "ground_state": {"method": "r²SCAN", "program": "our DFT code", "energy_above_hull_meV_per_atom": 0, "magnetic_order": "none"}, "notes_on_the_results": {"notes": ["Aligned by the mean electrostatic potential, HSE06's valence-band top lies 0.36 eV below r²SCAN's, and its conduction-band bottom 0.17 eV above r²SCAN's, whose gap is 2.68 eV with the supercell's settings. Unless it is said below, a deep level stays put while those edges move, so its depth changes by that edge's shift.", "The level (0/−1) is shallow: no deeper state of its hole was found by a search that began in PBEsol, and a hydrogen-like model with a calculated band mass of 0.59 free-electron masses binds it by roughly 0.14 eV.", "At a charge of −1, it has 3 B at 1.71 Å and 1 P at 2.00 Å, where P had 3 B at 1.91 Å and 1 P at 2.24 Å.", "With the Fermi level less than 1.07 eV below the conduction-band bottom its energy is below zero, so it would form until it had pushed the Fermi level back.", "Only the nearest neighbours are listed, so longer bonds may be left out. HSE06 often makes so wide a gap too narrow, by a few tenths of an eV or, in the widest, by over 2 eV, so levels may lie further from one edge or both than is given, and one just inside the true gap may be missed. The edges' error also passes into the formation energies of charged states, and of those with a shallow or localised carrier."]}, "run_times": {"this_property": ["Our DFT code, r²SCAN single point (14 atoms, 80 k-points): 5 s on 4 vCPUs (Intel Xeon 6975P-C).", "Our DFT code, HSE06 single point with band energies (14 atoms, 80 k-points, bands at 4 k-points): 27 s on 16 vCPUs (AMD EPYC).", "Our DFT code, r²SCAN single point with band energies (14 atoms, 175 k-points, bands at 4 k-points): 13 s on 4 vCPUs (AMD EPYC 7571).", "Our DFT code, r²SCAN DFPT Γ-point phonons, permittivity and Born charges with their ground state (14 atoms, 5×5×5 k-mesh, further k-points of its own for the field's response): 17 s on 16 vCPUs (AMD EPYC).", "pydefect, finite-size charge corrections, 7 runs: 2 to 3 s each on 4 vCPUs (AMD EPYC), summing to 18 s.", "Its runs, timed or not, include those on the perfect crystal, and any on an element, but not those behind its hull of competing phases."]}}